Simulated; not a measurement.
{"formula": "RbLiCrO4", "space_group": "P31c", "property": "Seebeck coefficient against doping and temperature", "of": {"carriers": "holes"}, "method": {"name": "Boltzmann equation at a constant relaxation time, on HSE06's bands with spin–orbit coupling, as our own script fitted them to its levels and r²SCAN's", "program": "The DFT code and BoltzTraP2 26.3.1", "known_error": "In our only tests with gaps over 1 eV in r²SCAN, on three oxides and TiCoSb, whose gaps reach 2.2 eV, it fell short of all 14 measured coefficients, typically by a third. Our checks add no k-points between the lines that a note describes, so a value can occasionally be off by several times what they show, above all where many bands cross near an edge, as in a supercell."}, "notes": ["Each mass is that of one parabolic band with as many holes and the same conductivity or Seebeck coefficient.", "The values without an axis are for grains of all orientations side by side.", "While one sign of carrier conducts, the coefficient depends on how the relaxation time changes with energy, and not on its length. The second set of values has scattering in proportion to the density of states, which in doped crystals missed measurements by more, nearly always falling short, and sometimes had the wrong sign.", "Doping only moves the Fermi level in the static crystal's bands, which is crude at 10²¹ per cm³. Phonon drag and polarons are left out, and whether the crystal can be so doped or so heated isn't calculated.", "The remaining notes are on the crystal's structure and ground state.", "In a chromate or an alkali metal's vanadate, the gap in r²SCAN can be too wide, as four were by 15 to 23% in our tests."], "caution": "Some of these results are doubtful; see the notes after them.", "values": {"net_doping_per_cm3": [1e+18, 1e+19, 1e+20, 1e+21], "seebeck_coefficient_microvolt_per_K": {"300 K": [743, 545, 349, 169], "600 K": [819, 621, 423, 226], "900 K": [850, 652, 454, 255]}, "seebeck_coefficient_with_scattering_by_density_of_states_microvolt_per_K": {"300 K": [663, 465, 272, 110], "600 K": [770, 572, 375, 186], "900 K": [817, 618, 420, 224]}, "seebeck_coefficient_by_axis_microvolt_per_K": {"a": {"300 K": [728, 530, 334, 151], "600 K": [804, 606, 408, 212], "900 K": [842, 643, 445, 247]}, "c": {"300 K": [751, 553, 357, 178], "600 K": [826, 627, 429, 232], "900 K": [854, 656, 457, 258]}}, "conductivity_over_relaxation_time_1e18_per_ohm_m_s": {"300 K": [0.0069, 0.069, 0.69, 6.4], "600 K": [0.0053, 0.053, 0.53, 5.0], "900 K": [0.004, 0.04, 0.4, 3.8]}, "conductivity_over_relaxation_time_by_axis_1e18_per_ohm_m_s": {"a": {"300 K": [0.0036, 0.036, 0.35, 3.1], "600 K": [0.0024, 0.024, 0.24, 2.2], "900 K": [0.0017, 0.017, 0.17, 1.6]}, "c": {"300 K": [0.014, 0.14, 1.4, 13], "600 K": [0.011, 0.11, 1.1, 11], "900 K": [0.0087, 0.086, 0.86, 8.3]}}, "fermi_level_below_the_valence_band_top_eV": {"300 K": [-0.15, -0.09, -0.03, 0.04], "600 K": [-0.37, -0.25, -0.13, -0.01], "900 K": [-0.62, -0.44, -0.26, -0.07]}, "conductivity_mass_in_electron_masses": {"300 K": [4.1, 4.1, 4.1, 4.4], "600 K": [5.3, 5.3, 5.3, 5.6], "900 K": [7.0, 7.0, 7.0, 7.3]}, "seebeck_mass_in_electron_masses": {"300 K": [6.9, 6.9, 7.0, 7.3], "600 K": [6.2, 6.2, 6.2, 6.0], "900 K": [5.3, 5.3, 5.3, 5.1]}, "highest_power_factor_over_relaxation_time_1e10_W_per_m_K2_s": {"300 K": 18, "600 K": 26, "900 K": 25}, "doping_at_that_power_factor_per_cm3": {"300 K": 1e+21, "600 K": 1e+21, "900 K": 1e+21}, "seebeck_coefficient_at_that_power_factor_microvolt_per_K": {"300 K": 169, "600 K": 226, "900 K": 255}, "gap_of_these_bands_eV": 4.43}, "structure": {"cell": {"a": 5.365, "c": 9.187}, "sites": [["Rb", "2a", 0, 0, 0], ["Li", "2b", "1/3", "2/3", 0.1849], ["Cr", "2b", "1/3", "2/3", 0.7966], ["O", "2b", "1/3", "2/3", 0.9753], ["O", "6c", 0.0371, 0.3841, 0.7397]], "relaxed_in": "r²SCAN", "starting_structure": "a calculated one from the Materials Project"}, "ground_state": {"method": "r²SCAN", "program": "dft", "energy_above_hull_meV_per_atom": 0, "magnetic_order": "none"}, "notes_on_the_results": {"notes": ["The bands are r²SCAN's, corrected by a fit to HSE06's own levels at 40 k-points. Near the edges the fit misses a point that is left out of it by about 1 meV, on average.", "The bands have a gap of 4.43 eV, against a gap of 3.27 eV in r²SCAN with spin–orbit coupling.", "Within 0.3 eV of their top, the valence bands have maxima at Γ (one valley), at Γ (one valley, 0.02 eV lower), at A (one valley, shared by 3 bands of one spin, 0.24 eV lower) and at a point near k = (0.33, 0.33, 0.02) (2 valleys, 0.26 eV lower). Here k is in the reciprocal axes of the conventional cell. Valleys with a barrier of under 15 meV between them count as one. Where the coupling parts the spins, a valley that is named for a point may lie beside it. Where two bands cross, the interpolation can make the crossing look like a valley.", "The sums count the calculated bands' states within 1.2 eV of the band edges, with BoltzTraP2's limit on the Fermi function's argument (fd._FD_XMAX) set to 60. For the second set, our script finds the mean squared velocity at each energy in bins of 0.005 meV, on up to eight randomly shifted k-meshes.", "BoltzTraP2 interpolated the bands from 239 k-points that symmetry leaves distinct, and misses further points near the edges by about 1 meV. The crystal's lattice planes lie up to 9.2 Å apart, so each k-point near a band edge was put on a line of 16 across the zone, at right angles to those planes. As a check, the sums were repeated with lines of half as many, and with a Fourier series that is smoother from one line to the next, each time with other random shifts. That changes the given tables of Seebeck coefficients and conductivities by 4% or less, with a coefficient's size taken as at least 86 μV/K and at most 500.", "The highest power factor is sought among the dopings of 10¹⁷ to 10²¹ per cm³ that give the coefficient the carriers' own sign, and leave the Fermi level within 0.5 eV of the gap. At 300, 600 and 900 K it is still rising at one of those limits."]}, "run_times": {"this_property": ["r²SCAN+SOC single point with band energies, 3 runs (14 atoms, 48 k-points): from 6 s (bands at 6 k-points) to 28 s (bands at 80 k-points) on 16 vCPUs (AMD EPYC), summing to 44 s.", "Gaussian-process model of a hybrid's correction to the bands, 3 runs: 1 to 2 s each on 4 vCPUs (AMD EPYC), summing to 4 s.", "HSE06+SOC single point with band energies, 2 runs (14 atoms, 18 k-points, light settings): 3.6 min (bands at 15 k-points) and 4.3 min (bands at 19 k-points) on 16 vCPUs (AMD EPYC).", "r²SCAN+SOC single point with band energies, 2 runs (14 atoms, 48 k-points): 90 s (bands at 86 k-points) and 94 s (bands at 87 k-points) on 16 vCPUs (Intel Xeon).", "BoltzTraP2, band interpolation and Boltzmann transport, 3 runs (14 atoms, 20 bands): from 36 s (123 irreducible k-points) to 40 s (239 irreducible k-points) on 4 vCPUs (AMD EPYC), summing to 1.9 min.", "BoltzTraP2, band interpolation and search for valleys (14 atoms, 20 bands, 72 irreducible k-points): 4 s on 4 vCPUs (AMD EPYC).", "Together these used 3.3 vCPU-hours."]}}